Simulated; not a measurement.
{"material": "PtIn₂ on AlAs(001)", "family": "metallic compounds on III–V and II–VI semiconductors", "design": {"semiconductor": "AlAs", "face": "(001)", "contact": "PtIn2"}, "name": "PtIn₂ on AlAs(001)", "semiconductor": "AlAs", "semiconductor_face": "(001)", "contact": "PtIn2", "contact_structure": "relaxed from COD 9009697", "contact_space_group": "Fm-3m", "spin": "none, so any magnetic order is left out", "terminating_element": null, "segregated_element": null, "method": "Periodic cells of alternating semiconductor and contact, each with two interfaces and its own orientation of the contact, which takes the strain. The learned potential PET-MAD chose each cell's endings and arrangement. Our DFT code then relaxed all but the semiconductor's middle in r²SCAN (PAW, 480 eV). A barrier joins r²SCAN's Fermi level to the bulk's HSE06 band edges through the electrostatic potential in that middle, with spin–orbit coupling in the valence edge. It and the interface energy are means of the cell's two interfaces. The interface energy is against the bulk semiconductor and the strained contact, whose strain energy is the learned potential's, at the chemical potentials given, which are in the middle of any range that is left free, and against the pure element for any added atoms. That with no reservoir has each cell at the potentials that favour it least, of those that the two crystals allow. A relaxation has settled once its forces are under 0.12 eV/Å and the next step promises under 0.03 eV, or once they are under 0.35 eV/Å and two steps have gained under 0.03 eV.", "check_against_measurements": {"summary": "This method failed its comparison with measurements on such contacts. Against 47 published barriers of cleanly laid contacts on III–V crystals, nearly all pure metals and two on an antimony-covered face, it was 0.30 eV off (root mean square), and 0.19 eV too low on average. The difference between two contacts on one crystal was 0.22 eV off, which is worse than the 0.17 eV of predicting none, though the difference between two semiconductors under one metal did beat that. These compounds, the ordered alloys and interface energies are unchecked. So these values are this method's, and aren't known to be a real contact's.", "properties": {}}, "notes": ["arsenic's chemical potential is against its layers as r²SCAN relaxed them, which lie much further apart than in grey arsenic", "every interface is clean and at 0 K; the search lets the outer 3 to 4 Å of each crystal mix, which for a reactive metal can take up most or all of the contact, as that may be only 11 Å thick", "the search is short and can miss the lowest arrangement, and the barriers have no image lowering or band bending", "the k-mesh is shifted to leave out the zone's centre, so states at a band's very edge aren't sampled; a negative barrier means that the Fermi level lies in the band, and its size is rough", "VASP supplied the band edges' small steps from the k-mesh to the true extrema, and the spin–orbit shift"], "electron_barrier_eV": 1.01, "hole_barrier_eV": 0.99, "hse06_band_gap_eV": 1.99, "interface_energy_J_per_m2": 1.03, "interface_energy_with_no_reservoir_J_per_m2": 1.26, "values_are": "means over the cells", "cells_without_a_result": 0, "barrier_standard_error_eV": 0.1, "barrier_standard_error_is": "from the 0.14 eV by which such a contact's cells usually scatter", "chemical_potentials_against_the_elements_eV": {"Al": -0.63, "As": -0.63, "Pt": -0.91, "In": -0.46}, "cells": [{"contact_face": "(100)", "contact_strains_percent": [-0.9, -0.9], "area_angstrom2": 80.6, "formula": "Al36As35In32Pt20", "electron_barrier_eV": 1.01, "hole_barrier_eV": 0.99, "interface_energy_J_per_m2": 1.11, "k_mesh": [4, 4, 1], "largest_force_eV_per_angstrom": 0.03, "relaxation_settled": true, "thickest_mixed_layer_angstrom": 0.0, "contact_atoms": 52, "contact_atoms_over_3.6_angstrom_from_the_semiconductors": 32, "structure_from_the_learned_potential": {"lattice_angstrom": [[4.014, 8.028, 0.0], [-8.028, 4.014, 0.0], [1.049, -4.944, 34.052]], "species": ["Pt", "Pt", "Pt", "Pt", "In", "In", "In", "In", "In", "In", "In", "In", "Pt", "Pt", "Pt", "Pt", "Al", "Al", "Al", "As", "As", "As", "As", "As", "Al", "Al", "Al", "Al", "Al", "As", "As", "As", "As", "As", "Al", "Al", "Al", "Al", "Al", "As", "As", "As", "As", "As", "Al", "Al", "Al", "Al", "Al", "As", "As", "As", "As", "As", "Al", "Al", "Al", "Al", "Al", "As", "As", "As", "As", "As", "Al", "Al", "Al", "Al", "Al", "As", "As", "As", "As", "As", "Al", "Al", "Al", "Al", "Al", "As", "As", "As", "As", "As", "Al", "Al", "Al", "Pt", "Pt", "Pt", "Pt", "In", "In", "In", "In", "In", "In", "In", "In", "Pt", "Pt", "Pt", "Pt", "In", "In", "In", "In", "In", "In", "In", "In", "Pt", "Pt", "Pt", "Pt", "In", "In", "In", "In", "In", "In", "In", "In"], "cartesian_positions_angstrom": [[-4.019, 8.937, -13.846], [-5.99, 4.937, -13.816], [-0.11, 6.975, -13.759], [-2.15, 2.985, -13.706], [-0.007, 1.933, -12.351], [1.918, 5.86, -12.346], [-4.91, 6.926, -12.222], [-3.155, 11.016, -12.196], [-2.101, 7.952, -12.059], [0.663, 9.077, -12.064], [-1.058, 4.942, -12.026], [-4.114, 3.964, -11.846], [2.769, 8.027, -10.788], [1.031, 3.742, -10.562], [-1.433, 10.016, -10.409], [-2.972, 5.996, -10.274], [-0.977, 2.271, -9.713], [1.975, 5.99, -9.592], [-5.358, 6.027, -9.522], [-2.068, 8.026, -8.876], [-5.99, 3.808, -8.665], [-2.098, 4.175, -8.641], [2.036, 8.173, -8.356], [1.982, 4.029, -8.158], [-0.176, 8.043, -7.223], [-4.049, 3.933, -7.142], [-3.8, 8.032, -7.104], [-7.916, 3.967, -7.078], [-0.19, 4.103, -7.011], [-0.02, 9.992, -5.695], [-3.993, 5.986, -5.716], [-3.991, 10.009, -5.656], [-0.006, 2.009, -5.69], [-0.019, 6.113, -5.668], [2.007, 6.021, -4.257], [-2.007, 2.007, -4.257], [-2.007, 6.021, -4.257], [-2.007, 10.034, -4.257], [-6.021, 6.021, -4.257], [2.007, 8.028, -2.838], [-2.007, 4.014, -2.838], [-2.007, 8.028, -2.838], [-6.021, 4.014, -2.838], [2.007, 4.014, -2.838], [-4.014, 8.028, -1.419], [4.014, 8.028, -1.419], [0.0, 4.014, -1.419], [0.0, 8.028, -1.419], [-4.014, 4.014, -1.419], [-4.014, 10.034, 0.0], [0.0, 2.007, 0.0], [0.0, 6.021, 0.0], [-4.014, 2.007, 0.0], [-4.014, 6.021, 0.0], [-2.007, 6.021, 1.419], [-2.007, 10.034, 1.419], [-6.021, 6.021, 1.419], [2.007, 6.021, 1.419], [-2.007, 2.007, 1.419], [-2.007, 8.028, 2.838], [-6.021, 4.014, 2.838], [2.007, 4.014, 2.838], [2.007, 8.028, 2.838], [-2.007, 4.014, 2.838], [0.0, 4.014, 4.257], [0.0, 8.028, 4.257], [-4.014, 4.014, 4.257], [-4.014, 8.028, 4.257], [0.0, 0.0, 4.257], [0.017, 5.999, 5.703], [-4.015, 2.006, 5.694], [-4.029, 6.041, 5.703], [-4.002, 10.003, 5.667], [-0.013, 2.037, 5.666], [-1.997, 2.173, 7.095], [-2.018, 9.866, 7.095], [2.055, 5.806, 7.114], [-6.07, 6.237, 7.112], [-2.006, 6.021, 7.128], [-5.997, 4.024, 8.213], [1.989, 8.016, 8.217], [-1.862, 4.096, 8.692], [-2.15, 7.942, 8.694], [-6.019, 8.026, 8.853], [0.004, 0.023, 9.601], [0.05, 7.285, 9.601], [-4.06, 4.76, 9.6], [0.003, 4.88, 10.303], [-4.016, 7.162, 10.306], [-5.957, 3.282, 10.711], [1.942, 8.772, 10.711], [-2.006, 6.027, 11.904], [-1.023, 2.953, 12.04], [-2.99, 9.103, 12.041], [2.008, 4.019, 12.048], [-0.001, 10.041, 12.119], [-4.961, 5.25, 12.27], [0.945, 6.801, 12.269], [-4.015, 12.049, 12.406], [-2.968, 4.052, 13.747], [-1.051, 7.994, 13.744], [-5.025, 9.974, 13.838], [1.016, 2.074, 13.845], [-0.008, 10.042, 15.334], [-4.006, 12.043, 15.457], [-2.016, 6.031, 15.379], [-6.013, 8.031, 15.459], [-2.99, 9.027, 15.395], [0.977, 7.043, 15.408], [-4.989, 5.012, 15.426], [-1.024, 3.028, 15.384], [-0.004, 5.028, 17.018], [-4.005, 7.032, 17.051], [2.001, 9.028, 17.01], [-2.006, 11.035, 17.037], [1.016, 7.022, 18.652], [-3.041, 9.057, 18.651], [-0.99, 3.005, 18.611], [-5.042, 5.036, 18.635], [-1.992, 6.034, 18.645], [-6.028, 8.046, 18.701], [0.003, 10.034, 18.601], [-4.032, 12.039, 18.695]]}, "structure_relaxed_in_r2scan": {"lattice_angstrom": [[4.014, 8.028, 0.0], [-8.028, 4.014, 0.0], [1.04, -4.916, 34.006]], "species": ["Pt", "Pt", "Pt", "Pt", "In", "In", "In", "In", "In", "In", "In", "In", "Pt", "Pt", "Pt", "Pt", "Al", "Al", "Al", "As", "As", "As", "As", "As", "Al", "Al", "Al", "Al", "Al", "As", "As", "As", "As", "As", "Al", "Al", "Al", "Al", "Al", "As", "As", "As", "As", "As", "Al", "Al", "Al", "Al", "Al", "As", "As", "As", "As", "As", "Al", "Al", "Al", "Al", "Al", "As", "As", "As", "As", "As", "Al", "Al", "Al", "Al", "Al", "As", "As", "As", "As", "As", "Al", "Al", "Al", "Al", "Al", "As", "As", "As", "As", "As", "Al", "Al", "Al", "Pt", "Pt", "Pt", "Pt", "In", "In", "In", "In", "In", "In", "In", "In", "Pt", "Pt", "Pt", "Pt", "In", "In", "In", "In", "In", "In", "In", "In", "Pt", "Pt", "Pt", "Pt", "In", "In", "In", "In", "In", "In", "In", "In"], "cartesian_positions_angstrom": [[-3.993, 8.913, -13.807], [-5.992, 4.912, -13.797], [-0.08, 6.989, -13.738], [-2.127, 2.992, -13.679], [0.001, 1.912, -12.328], [1.934, 5.823, -12.339], [-4.905, 6.893, -12.2], [-3.144, 10.986, -12.163], [-2.081, 7.936, -12.04], [0.655, 9.098, -12.066], [-1.043, 4.962, -11.998], [-4.094, 3.967, -11.834], [2.757, 8.019, -10.803], [1.033, 3.732, -10.595], [-1.41, 10.025, -10.349], [-2.969, 6.001, -10.258], [-1.025, 2.266, -9.723], [1.941, 5.993, -9.594], [-5.372, 6.047, -9.54], [-2.063, 8.024, -8.876], [-5.979, 3.844, -8.642], [-2.104, 4.162, -8.613], [2.05, 8.171, -8.349], [1.973, 4.046, -8.156], [-0.162, 8.043, -7.229], [-4.044, 3.936, -7.129], [-3.816, 8.04, -7.117], [-7.9, 3.962, -7.08], [-0.191, 4.1, -7.015], [-0.023, 9.987, -5.692], [-3.993, 5.996, -5.714], [-3.991, 10.012, -5.653], [-0.006, 2.007, -5.691], [-0.021, 6.109, -5.669], [2.007, 6.021, -4.257], [-2.007, 2.007, -4.257], [-2.007, 6.021, -4.257], [-2.007, 10.034, -4.257], [-6.021, 6.021, -4.257], [2.007, 8.028, -2.838], [-2.007, 4.014, -2.838], [-2.007, 8.028, -2.838], [-6.021, 4.014, -2.838], [2.007, 4.014, -2.838], [-4.014, 8.028, -1.419], [4.014, 8.028, -1.419], [0.0, 4.014, -1.419], [0.0, 8.028, -1.419], [-4.014, 4.014, -1.419], [-4.014, 10.034, 0.0], [0.0, 2.007, 0.0], [0.0, 6.021, 0.0], [-4.014, 2.007, 0.0], [-4.014, 6.021, 0.0], [-2.007, 6.021, 1.419], [-2.007, 10.034, 1.419], [-6.021, 6.021, 1.419], [2.007, 6.021, 1.419], [-2.007, 2.007, 1.419], [-2.007, 8.028, 2.838], [-6.021, 4.014, 2.838], [2.007, 4.014, 2.838], [2.007, 8.028, 2.838], [-2.007, 4.014, 2.838], [0.0, 4.014, 4.257], [0.0, 8.028, 4.257], [-4.014, 4.014, 4.257], [-4.014, 8.028, 4.257], [0.0, 0.0, 4.257], [0.026, 5.996, 5.7], [-4.014, 2.007, 5.69], [-4.034, 6.044, 5.702], [-4.002, 10.003, 5.667], [-0.007, 2.038, 5.667], [-1.995, 2.183, 7.09], [-2.016, 9.854, 7.094], [2.061, 5.815, 7.13], [-6.068, 6.228, 7.131], [-2.002, 6.019, 7.121], [-6.008, 4.01, 8.215], [2.001, 8.031, 8.21], [-1.881, 4.101, 8.668], [-2.128, 7.933, 8.67], [-6.023, 8.03, 8.859], [0.003, 0.018, 9.595], [0.06, 7.319, 9.604], [-4.065, 4.723, 9.608], [-0.0, 4.897, 10.29], [-4.013, 7.14, 10.297], [-5.956, 3.275, 10.72], [1.942, 8.766, 10.72], [-2.008, 6.011, 11.899], [-1.01, 2.95, 12.048], [-3.011, 9.094, 12.025], [2.006, 4.014, 12.032], [-0.001, 10.035, 12.1], [-4.949, 5.248, 12.267], [0.915, 6.794, 12.258], [-4.011, 12.052, 12.388], [-2.966, 4.042, 13.728], [-1.07, 8.004, 13.73], [-5.042, 9.967, 13.802], [1.024, 2.08, 13.814], [-0.0, 10.039, 15.325], [-4.001, 12.034, 15.426], [-2.029, 6.028, 15.376], [-6.02, 8.025, 15.455], [-3.004, 9.03, 15.385], [0.983, 7.051, 15.385], [-4.994, 5.008, 15.407], [-1.014, 3.026, 15.358], [-0.014, 5.038, 16.99], [-4.021, 7.051, 17.046], [2.01, 9.019, 16.984], [-1.996, 11.038, 17.018], [1.011, 7.024, 18.63], [-3.033, 9.068, 18.634], [-0.998, 3.014, 18.576], [-5.04, 5.043, 18.621], [-1.999, 6.034, 18.621], [-6.025, 8.071, 18.673], [0.014, 10.038, 18.583], [-4.025, 12.065, 18.68]]}}, {"contact_face": "(111)", "contact_strains_percent": [6.4, 2.4], "area_angstrom2": 96.7, "formula": "Al48As48In41Pt21", "electron_barrier_eV": 1.01, "hole_barrier_eV": 0.98, "interface_energy_J_per_m2": 0.95, "rough_electron_barriers_at_the_semiconductors_upper_and_lower_faces_from_the_field_in_its_middle_eV": [0.92, 1.1], "k_mesh": [4, 2, 1], "largest_force_eV_per_angstrom": 0.085, "relaxation_settled": true, "thickest_mixed_layer_angstrom": 0.0, "contact_atoms": 62, "contact_atoms_over_3.6_angstrom_from_the_semiconductors": 45, "structure_from_the_learned_potential": {"lattice_angstrom": [[-8.028, 0.0, 0.0], [-4.014, -12.041, 0.0], [-3.072, -4.775, 37.577]], "species": ["In", "In", "In", "In", "In", "In", "In", "In", "In", "In", "Pt", "Pt", "Pt", "Pt", "Pt", "Pt", "Al", "Al", "Al", "Al", "Al", "Al", "As", "As", "As", "As", "As", "As", "Al", "Al", "Al", "Al", "Al", "Al", "As", "As", "As", "As", "As", "As", "Al", "Al", "Al", "Al", "Al", "Al", "As", "As", "As", "As", "As", "As", "Al", "Al", "Al", "Al", "Al", "Al", "As", "As", "As", "As", "As", "As", "Al", "Al", "Al", "Al", "Al", "Al", "As", "As", "As", "As", "As", "As", "Al", "Al", "Al", "Al", "Al", "Al", "As", "As", "As", "As", "As", "As", "Al", "Al", "Al", "Al", "Al", "Al", "As", "As", "As", "As", "As", "As", "Al", "Al", "Al", "Al", "Al", "Al", "As", "As", "As", "As", "As", "As", "In", "In", "In", "In", "In", "In", "In", "In", "In", "Pt", "In", "In", "Pt", "Pt", "Pt", "Pt", "In", "In", "In", "In", "In", "In", "In", "In", "In", "In", "Pt", "Pt", "Pt", "Pt", "Pt", "In", "In", "In", "In", "In", "In", "In", "In", "In", "In", "Pt", "Pt", "Pt", "Pt", "Pt"], "cartesian_positions_angstrom": [[-10.838, -10.489, -14.262], [-2.767, -5.652, -13.948], [-2.904, -0.779, -13.93], [-6.793, -8.149, -13.872], [-6.844, -3.162, -13.864], [-8.312, -0.946, -12.21], [-3.888, -8.305, -12.069], [-7.321, -5.774, -11.993], [-8.217, -10.341, -11.985], [-4.164, -3.066, -11.888], [-1.55, -4.374, -11.814], [-4.212, -5.739, -11.522], [-10.993, -10.754, -11.558], [-2.928, -0.714, -11.194], [-6.453, -8.316, -11.145], [-6.967, -3.004, -11.057], [-5.627, -0.838, -10.711], [-5.453, -10.601, -10.648], [-1.425, -2.512, -10.092], [-2.356, -5.751, -9.974], [-5.664, -6.17, -9.631], [-10.149, -9.921, -9.54], [-1.94, -0.146, -8.721], [-6.216, -3.965, -8.701], [-6.008, -8.335, -8.568], [-9.978, -7.784, -8.525], [-5.884, 0.013, -8.394], [-2.088, -4.016, -8.291], [-8.01, -0.067, -7.163], [-4.214, -3.925, -7.144], [-4.006, -8.015, -7.122], [-7.964, -8.018, -7.099], [-7.851, -12.031, -7.094], [-8.031, -4.067, -7.05], [-8.01, -6.052, -5.647], [-8.026, -2.024, -5.678], [-4.054, -5.982, -5.721], [-4.019, -1.982, -5.666], [-8.009, -10.027, -5.682], [-4.012, -10.063, -5.727], [-6.021, -10.034, -4.257], [-6.021, -6.021, -4.257], [-10.034, -10.034, -4.257], [-2.007, -6.021, -4.257], [-2.007, -2.007, -4.257], [-6.021, -2.007, -4.257], [-6.021, -8.028, -2.838], [-6.021, -4.014, -2.838], [-10.034, -8.028, -2.838], [-2.007, -4.014, -2.838], [-2.007, 0.0, -2.838], [-6.021, 0.0, -2.838], [-4.014, -12.041, -1.419], [-4.014, -8.028, -1.419], [-8.028, -12.041, -1.419], [-8.028, -8.028, -1.419], [-8.028, -4.014, -1.419], [-4.014, -4.014, -1.419], [-4.014, -10.034, 0.0], [-4.014, -6.021, 0.0], [-8.028, -10.034, 0.0], [-8.028, -6.021, 0.0], [-8.028, -2.007, 0.0], [-4.014, -2.007, 0.0], [-6.021, -2.007, 1.419], [-10.034, -10.034, 1.419], [-2.007, -2.007, 1.419], [-6.021, -10.034, 1.419], [-6.021, -6.021, 1.419], [-2.007, -6.021, 1.419], [-10.034, -12.041, 2.838], [-10.034, -8.028, 2.838], [-6.021, -12.041, 2.838], [-6.021, -8.028, 2.838], [-6.021, -4.014, 2.838], [-2.007, -4.014, 2.838], [-4.014, -4.014, 4.257], [-8.028, -12.041, 4.257], [-8.028, -4.014, 4.257], [-4.014, -12.041, 4.257], [-4.014, -8.028, 4.257], [-8.028, -8.028, 4.257], [-4.015, -2.006, 5.688], [-8.037, -10.038, 5.68], [-8.029, -2.008, 5.688], [-4.004, -10.038, 5.686], [-4.003, -6.018, 5.686], [-8.037, -6.018, 5.68], [-6.024, -6.017, 7.074], [-6.024, -10.04, 7.074], [-6.022, -2.002, 7.103], [-2.008, -2.01, 7.104], [-10.03, -10.041, 7.115], [-10.03, -6.015, 7.117], [-6.026, -8.029, 8.483], [-6.02, -4.023, 8.519], [-6.021, -12.032, 8.524], [-10.028, -8.03, 8.545], [-2.01, -4.003, 8.562], [-6.026, -0.01, 8.563], [-4.046, -8.032, 9.911], [-7.993, -8.03, 9.933], [-8.004, -3.967, 9.953], [-3.994, -0.041, 9.956], [-4.04, -4.036, 9.962], [-4.039, -12.016, 9.967], [-7.959, -5.995, 11.344], [-7.963, -10.06, 11.352], [-4.016, -6.062, 11.364], [-4.021, -9.996, 11.378], [-8.001, -1.967, 11.398], [-3.993, -2.045, 11.396], [-9.949, -9.591, 12.946], [-9.946, -6.414, 12.944], [-1.96, -2.469, 13.033], [-5.968, -1.544, 13.046], [-6.003, -9.957, 13.092], [-5.997, -6.09, 13.077], [-7.188, -8.022, 14.985], [-3.224, -0.661, 15.058], [-7.251, -3.312, 15.062], [-9.903, -8.014, 15.285], [-11.308, -10.541, 15.235], [-3.293, -5.478, 15.22], [-5.889, -0.815, 15.621], [-1.883, -3.153, 15.612], [-5.904, -10.43, 15.753], [-5.916, -5.597, 15.722], [-8.573, -10.363, 16.588], [-4.534, -8.01, 16.55], [-8.59, -5.674, 16.537], [-4.581, -3.119, 16.577], [-0.56, -0.856, 16.612], [-1.881, -3.211, 18.398], [-5.894, -0.74, 18.422], [-5.858, -10.421, 18.491], [-9.902, -8.035, 18.306], [-5.891, -5.608, 18.453], [-8.589, -5.664, 19.255], [-4.587, -3.167, 19.279], [-0.541, -0.795, 19.332], [-8.579, -10.397, 19.328], [-4.541, -8.017, 19.298], [-3.24, -0.782, 20.055], [-11.253, -10.401, 20.151], [-7.247, -8.025, 20.094], [-3.244, -5.599, 19.983], [-7.286, -3.216, 20.03], [-8.535, -5.668, 21.964], [-4.585, -3.173, 21.981], [-0.422, -0.715, 22.052], [-8.542, -10.416, 22.081], [-4.526, -8.002, 22.045], [-7.209, -8.024, 22.87], [-3.25, -5.581, 22.684], [-7.234, -3.194, 22.779], [-3.151, -0.761, 22.79], [-11.178, -10.367, 22.918]]}, "structure_relaxed_in_r2scan": {"lattice_angstrom": [[-8.028, 0.0, 0.0], [-4.014, -12.041, 0.0], [-3.11, -4.75, 37.56]], "species": ["In", "In", "In", "In", "In", "In", "In", "In", "In", "In", "Pt", "Pt", "Pt", "Pt", "Pt", "Pt", "Al", "Al", "Al", "Al", "Al", "Al", "As", "As", "As", "As", "As", "As", "Al", "Al", "Al", "Al", "Al", "Al", "As", "As", "As", "As", "As", "As", "Al", "Al", "Al", "Al", "Al", "Al", "As", "As", "As", "As", "As", "As", "Al", "Al", "Al", "Al", "Al", "Al", "As", "As", "As", "As", "As", "As", "Al", "Al", "Al", "Al", "Al", "Al", "As", "As", "As", "As", "As", "As", "Al", "Al", "Al", "Al", "Al", "Al", "As", "As", "As", "As", "As", "As", "Al", "Al", "Al", "Al", "Al", "Al", "As", "As", "As", "As", "As", "As", "Al", "Al", "Al", "Al", "Al", "Al", "As", "As", "As", "As", "As", "As", "In", "In", "In", "In", "In", "In", "In", "In", "In", "Pt", "In", "In", "Pt", "Pt", "Pt", "Pt", "In", "In", "In", "In", "In", "In", "In", "In", "In", "In", "Pt", "Pt", "Pt", "Pt", "Pt", "In", "In", "In", "In", "In", "In", "In", "In", "In", "In", "Pt", "Pt", "Pt", "Pt", "Pt"], "cartesian_positions_angstrom": [[-10.812, -10.511, -14.229], [-2.725, -5.637, -13.952], [-2.885, -0.8, -13.937], [-6.771, -8.176, -13.852], [-6.844, -3.197, -13.855], [-8.33, -0.98, -12.192], [-3.927, -8.33, -11.999], [-7.38, -5.831, -11.982], [-8.241, -10.363, -11.997], [-4.197, -3.087, -11.865], [-1.525, -4.326, -11.78], [-4.124, -5.746, -11.525], [-11.046, -10.785, -11.519], [-2.98, -0.745, -11.213], [-6.53, -8.36, -11.098], [-6.97, -3.033, -11.03], [-5.644, -0.869, -10.708], [-5.498, -10.634, -10.651], [-1.488, -2.477, -10.055], [-2.316, -5.746, -9.961], [-5.666, -6.147, -9.702], [-10.051, -9.892, -9.586], [-1.902, -0.146, -8.701], [-6.206, -3.974, -8.679], [-6.029, -8.28, -8.556], [-9.983, -7.773, -8.521], [-5.876, 0.032, -8.412], [-2.088, -4.015, -8.276], [-7.983, -0.047, -7.159], [-4.219, -3.925, -7.136], [-4.015, -8.022, -7.133], [-7.976, -8.005, -7.095], [-7.843, -12.023, -7.109], [-8.028, -4.064, -7.046], [-8.015, -6.045, -5.633], [-8.023, -2.014, -5.676], [-4.055, -5.988, -5.716], [-4.019, -1.971, -5.666], [-8.012, -10.022, -5.682], [-4.008, -10.056, -5.714], [-6.021, -10.034, -4.257], [-6.021, -6.021, -4.257], [-10.034, -10.034, -4.257], [-2.007, -6.021, -4.257], [-2.007, -2.007, -4.257], [-6.021, -2.007, -4.257], [-6.021, -8.028, -2.838], [-6.021, -4.014, -2.838], [-10.034, -8.028, -2.838], [-2.007, -4.014, -2.838], [-2.007, 0.0, -2.838], [-6.021, 0.0, -2.838], [-4.014, -12.041, -1.419], [-4.014, -8.028, -1.419], [-8.028, -12.041, -1.419], [-8.028, -8.028, -1.419], [-8.028, -4.014, -1.419], [-4.014, -4.014, -1.419], [-4.014, -10.034, 0.0], [-4.014, -6.021, 0.0], [-8.028, -10.034, 0.0], [-8.028, -6.021, 0.0], [-8.028, -2.007, 0.0], [-4.014, -2.007, 0.0], [-6.021, -2.007, 1.419], [-10.034, -10.034, 1.419], [-2.007, -2.007, 1.419], [-6.021, -10.034, 1.419], [-6.021, -6.021, 1.419], [-2.007, -6.021, 1.419], [-10.034, -12.041, 2.838], [-10.034, -8.028, 2.838], [-6.021, -12.041, 2.838], [-6.021, -8.028, 2.838], [-6.021, -4.014, 2.838], [-2.007, -4.014, 2.838], [-4.014, -4.014, 4.257], [-8.028, -12.041, 4.257], [-8.028, -4.014, 4.257], [-4.014, -12.041, 4.257], [-4.014, -8.028, 4.257], [-8.028, -8.028, 4.257], [-4.014, -2.005, 5.682], [-8.035, -10.039, 5.674], [-8.026, -2.008, 5.683], [-4.002, -10.038, 5.682], [-4.001, -6.018, 5.683], [-8.035, -6.017, 5.676], [-6.022, -6.017, 7.079], [-6.023, -10.04, 7.078], [-6.02, -2.002, 7.108], [-2.006, -2.011, 7.105], [-10.026, -10.042, 7.119], [-10.026, -6.017, 7.121], [-6.028, -8.03, 8.476], [-6.015, -4.02, 8.515], [-6.02, -12.036, 8.514], [-10.015, -8.032, 8.534], [-2.006, -4.001, 8.552], [-6.018, -0.011, 8.558], [-4.036, -8.033, 9.897], [-7.99, -8.035, 9.947], [-8.003, -3.972, 9.952], [-3.988, -0.044, 9.961], [-4.031, -4.033, 9.964], [-4.037, -12.023, 9.962], [-7.947, -5.992, 11.333], [-7.94, -10.069, 11.351], [-3.986, -6.065, 11.34], [-3.999, -9.996, 11.351], [-7.986, -1.977, 11.394], [-3.988, -2.041, 11.404], [-9.939, -9.559, 12.914], [-9.928, -6.504, 12.913], [-1.947, -2.496, 13.028], [-5.965, -1.471, 13.048], [-5.967, -9.864, 13.081], [-5.968, -6.162, 13.05], [-7.191, -8.011, 15.007], [-3.258, -0.65, 15.096], [-7.27, -3.314, 15.095], [-9.914, -8.017, 15.298], [-11.315, -10.546, 15.193], [-3.297, -5.436, 15.138], [-5.918, -0.827, 15.65], [-1.906, -3.112, 15.615], [-5.914, -10.435, 15.757], [-5.916, -5.586, 15.704], [-8.578, -10.37, 16.606], [-4.525, -8.011, 16.556], [-8.592, -5.692, 16.552], [-4.585, -3.152, 16.601], [-0.56, -0.844, 16.635], [-1.881, -3.223, 18.411], [-5.904, -0.743, 18.448], [-5.886, -10.431, 18.504], [-9.924, -8.037, 18.308], [-5.894, -5.603, 18.45], [-8.581, -5.692, 19.25], [-4.555, -3.178, 19.298], [-0.544, -0.803, 19.34], [-8.589, -10.394, 19.325], [-4.545, -8.022, 19.291], [-3.232, -0.789, 20.093], [-11.256, -10.4, 20.119], [-7.24, -8.034, 20.082], [-3.231, -5.621, 19.976], [-7.263, -3.232, 20.027], [-8.565, -5.662, 21.97], [-4.602, -3.156, 22.01], [-0.442, -0.73, 22.067], [-8.542, -10.421, 22.083], [-4.558, -8.003, 22.042], [-7.258, -8.003, 22.869], [-3.275, -5.567, 22.684], [-7.248, -3.194, 22.778], [-3.176, -0.754, 22.844], [-11.184, -10.384, 22.885]]}}], "notes_on_the_results": {"notes": ["the search could add or remove atoms at the chemical potentials given, as if from a reservoir, and the interface energy includes what that gained; had the two crystals been their only source, with pure elements left over, the same cells would give 1.26 J/m², or less if those elements reacted in turn"]}, "run_times": ["structure search with the learned potential PET-MAD, 2 runs (123 to 158 atoms): 447 to 737 s each on 16 vCPUs (AMD EPYC, Intel Xeon).", "r²SCAN relaxation in our DFT code, 2 runs (123 to 158 atoms): 108 to 189 s each on 16 vCPUs (AMD EPYC).", "r²SCAN single point in our DFT code (123 atoms): 787 s on 16 vCPUs (AMD EPYC).", "r²SCAN single point in our DFT code (158 atoms): 180 s on 16 vCPUs (AMD EPYC)."]}